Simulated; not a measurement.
{"series": "MoF5* + H* → MoF4* + HF*, on the clean faces of conductors", "what_changes": "the face", "about": "These values are gathered from the members' own records, and the series may have further members that aren't given here. A pair of members is compared in the methods that have both. The methods disagree on it if two put it in opposite orders, each by more than any stated margin, and it's otherwise too close to tell if one is within that margin. Signs are counted likewise. A percentage is null where the mean size is within the margin. Agreement between methods doesn't show that they're right.", "quantities": [{"quantity": "the reaction's energy, in eV", "methods_and_checks": ["Plane-wave PAW DFT. rev-vdW-DF2 made the structures and vibrations, from starts that learned potentials proposed, and r²SCAN+rVV10, optB88-vdW and RPBE are single points on those structures. optB88-vdW is close kin to rev-vdW-DF2, so their agreement shows little, and RPBE has no dispersion, so it binds large fragments too weakly. A star marks what is adsorbed. Each fragment is alone in its cell on a clean face, where a film that grows is crowded and rough. Energies are electronic, with no zero-point energy unless they say so. Against 9 binding energies of H, O and small molecules on Ru, Rh and Ir, derived from measurements, the mean absolute error was 0.33 eV (29% of the mean size) in rev-vdW-DF2, 0.49 (43%) in r²SCAN+rVV10, 0.33 (29%) in optB88-vdW and 0.29 (25%) in RPBE. In rev-vdW-DF2, all of them were too strong. RPBE's error is mostly that of NH₃ and two alkanes, which it binds too weakly or not at all. In rev-vdW-DF2, 7 differences between them of over 0.2 eV (0.61 on average) were 25% off, and 100% had the right sign. So rev-vdW-DF2 missed our pass mark (0.2 eV and 25%, with differences under 50% off and 85% right in sign). Trends between faces are barely tested. No measured case had a halogen, a precursor or a large ligand, or was on Mo or a compound. In all 26 whole reactions that were checked against tabulated enthalpies (of metal halides, carbonyls and RuO₄), all four methods put the way from the gaseous precursor to the film too far uphill, by a mean 1.6 to 1.9 eV a molecule (47% to 57% of the mean size). Their spread doesn't show this error, and how it's shared among the steps is unknown."], "members": [{"member": "Mo(110)", "rev-vdW-DF2": 1.04, "r²SCAN+rVV10": 1.27, "optB88-vdW": 1.09, "RPBE": 1.02}, {"member": "Mo₃Si(110)", "note": "MoF4* is 0.25 eV higher in rev-vdW-DF2 in the lowest pose found with no bond past the usual limit.", "rev-vdW-DF2": 0.32, "r²SCAN+rVV10": 0.49, "optB88-vdW": 0.33, "RPBE": -0.04}, {"member": "Mo₅Si₃(110)", "rev-vdW-DF2": 1.32, "r²SCAN+rVV10": 1.58, "optB88-vdW": 1.36, "RPBE": 0.95}, {"member": "hexagonal MoSi₂(10-11)", "note": "MoF5* moves an atom of the slab by 1.09 Å, so it doesn't simply lie on the face as that was cut. MoF4* moves an atom of the slab by 0.98 Å, so it doesn't simply lie on the face as that was cut.", "rev-vdW-DF2": 0.84, "r²SCAN+rVV10": 1.28, "optB88-vdW": 0.93, "RPBE": 0.64}, {"member": "tetragonal MoSi₂(110)", "rev-vdW-DF2": 0.32, "r²SCAN+rVV10": 0.28, "optB88-vdW": 0.37, "RPBE": 0.18}, {"member": "tetragonal MoSi₂(112)", "rev-vdW-DF2": 1.02, "r²SCAN+rVV10": 1.22, "optB88-vdW": 1.12, "RPBE": 0.84}, {"member": "β-Mo₂N(001)", "note": "MoF5* has a moment in r²SCAN+rVV10 that differs from rev-vdW-DF2's by over 2 μB, so that energy may include the slab's own magnetism. MoF4* has a moment in r²SCAN+rVV10 that differs from rev-vdW-DF2's by over 2 μB, so that energy may include the slab's own magnetism.", "rev-vdW-DF2": 1.09, "r²SCAN+rVV10": 1.2, "optB88-vdW": 1.09, "RPBE": 1.07}]}, {"quantity": "the barrier, as the rise from the reactants to the highest of them, the top and the products, in eV"}]}